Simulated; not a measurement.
{"formula": "V2NiPd", "space_group": "P4/mmm", "property": "magnetic ordering temperature, exchange couplings and magnons", "method": {"name": "r²SCAN linear response, with a classical Monte Carlo", "program": "The DFT code and UppASD 6.0.2"}, "notes": ["The spins are turned slightly, with all the electrons free to relax, and the energy is mapped on E = −Σ J e·e over pairs of unit vectors, so a positive J favours parallel spins.", "The response is on a k-mesh of 1,183 points, with 92 empty bands and a smearing of 0.1 eV.", "The Curie–Weiss temperature is much rougher than an ordering temperature, and can have the wrong sign where couplings compete.", "A coupling's neighbours are the number of such pairs that an atom of its first site has, on average.", "The remaining notes are on the crystal's structure and ground state.", "r²SCAN can give a metal moments that are too large, or that the real one lacks, and can choose the wrong order."], "caution": "Some of these results are doubtful; see the notes after them.", "structure": {"cell": {"a": 2.634, "c": 7.485}, "sites": [["V", "2g", 0, 0, 0.2341], ["Ni", "1c", 0.5, 0.5, 0], ["Pd", "1d", 0.5, 0.5, 0.5]], "relaxed_in": "r²SCAN", "starting_structure": "a calculated one from the Alexandria database"}, "values": {"neel_temperature_K": 240, "mean_field_temperature_K": 347, "curie_weiss_temperature_K": -199, "model_keeps_the_order": true, "magnon_bandwidth_meV": 135, "fastest_magnon_speed_km_per_s": 27, "slowest_magnon_speed_km_per_s": 22, "mean_spins_with_what_they_induce_μB": {"V": 1.8}, "chief_couplings": [{"pair": "V–V", "distance_Å": 2.63, "neighbours": 4, "spins": "opposed", "J_meV": -19.2}, {"pair": "V–V", "distance_Å": 3.5, "neighbours": 1, "spins": "parallel", "J_meV": 6.6}, {"pair": "V–V", "distance_Å": 3.72, "neighbours": 4, "spins": "parallel", "J_meV": -5.1}, {"pair": "V–V", "distance_Å": 3.98, "neighbours": 1, "spins": "parallel", "J_meV": -4.3}, {"pair": "V–V", "distance_Å": 4.77, "neighbours": 4, "spins": "opposed", "J_meV": -5.7}, {"pair": "V–V", "distance_Å": 5.11, "neighbours": 4, "spins": "parallel", "J_meV": 6.4}, {"pair": "V–V", "distance_Å": 6.85, "neighbours": 8, "spins": "opposed", "J_meV": 1.9}, {"pair": "V–V", "distance_Å": 7.49, "neighbours": 2, "spins": "parallel", "J_meV": -2.8}]}, "ground_state": {"method": "r²SCAN", "program": "dft", "energy_above_hull_meV_per_atom": 64, "magnetic_order": "antiferromagnetic"}, "notes_on_the_results": {"notes": ["With all its spins parallel, the crystal lies 33 meV per spin above this order in r²SCAN, which is far less than in the model. So its spins don't follow the model, and none of these values can be relied on.", "In this calculation it is a metal.", "All of one atom's couplings add up to: V +89.8 meV. In such a sum each counts as positive where it favours this order. The model fades them out between 7 and 14 Å, and each sum is of the faded ones, though the chief couplings are given whole. In the model, parallel spins lie 71 meV per spin above this order, with the structure held.", "In the model this order is stable against every small turn, so no spiral, canting or other order lies lower.", "Couplings that oppose this order cancel 52% of those that favour it. The Monte Carlo's figure is sensitive to errors in that share.", "The magnons are from linear spin-wave theory without anisotropy. The higher magnons would be broadened by the electrons' spin flips."]}, "run_times": {"this_property": ["r²SCAN single point (8 atoms, 150 k-points, spin-polarised, light settings): 8 s on 4 vCPUs (AMD EPYC).", "r²SCAN single point with exchange couplings (8 atoms, 1,183 k-points, spin-polarised): 39 min on 16 vCPUs (AMD EPYC).", "UppASD, classical Heisenberg Monte Carlo temperature scan with the model's ground state and spin waves (4 spins and 924 couplings per cell, supercells of some thousands of spins): 35 s on 16 vCPUs (Intel Xeon).", "Together these used 11 vCPU-hours."]}}